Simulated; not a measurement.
{"formula": "Co4Ni15Ge", "space_group": "P4/mmm", "property": "magnetic ground state among collinear orders", "method": {"name": "r²SCAN", "program": "dft", "known_error": "On metals of V to Ni other than oxides and halides in our tests, it told rightly whether a magnet has a net moment or is an antiferromagnet in 82 of 96, made strong magnets' net moments 14% too large on average, and gave moments to 13 of 22 that have no magnetic order. Its competing phases and elements may have used any of our builds. Put on one zero, their energies agreed within 0.13 meV per atom in nine of ten, but about one magnetic run in fifty ended in another state."}, "notes": ["The moments are spins alone, and a site's is that within a sphere whose radius is about 0.4 of its atom's shortest bond.", "A label such as Co1 counts that element's sites, in the structure's order.", "Moments that are too large can reverse the polarisation's sign, as they do in iron.", "r²SCAN puts the magnetic metals Cr, Fe and Co too low in energy beside many of their compounds, so one that has been made can seem unstable, most of all where that element is among its competing phases.", "In our tests r²SCAN made most magnetic metals' net moments too large, a few by over half. A weak moment can be several times too large, and even a large one may not be real."], "caution": "Some of these results are doubtful; see the notes after them.", "structure": {"cell": {"a": 3.493, "c": 17.602}, "sites": [["Co", "2g", 0, 0, 0.2018], ["Co", "2g", 0, 0, 0.4014], ["Ni", "1c", 0.5, 0.5, 0], ["Ni", "2e", 0, 0.5, 0.5], ["Ni", "2h", 0.5, 0.5, 0.2014], ["Ni", "2h", 0.5, 0.5, 0.4001], ["Ni", "4i", 0, 0.5, 0.1023], ["Ni", "4i", 0, 0.5, 0.3014], ["Ge", "1a", 0, 0, 0]], "relaxed_in": "r²SCAN", "starting_structure": "a calculated one from the Alexandria database"}, "values": {"magnetic_order": "ferromagnetic", "kind_of_order_is_decided_in_this_method": false, "net_moment_μB_per_formula_unit": 17.89, "magnetisation_T": 0.97, "site_moments_μB": {"Co1": 2.08, "Co2": 2.1, "Ni1": 0.4, "Ni2": 0.8, "Ni3": 0.85, "Ni4": 0.8, "Ni5": 0.58, "Ni6": 0.81}, "spin_polarisation_at_fermi_level_percent": -70, "list_of_orders": [{"order": "parallel spins", "energy_meV_per_magnetic_atom": 0}, {"order": "spins opposed in none of the Ni4–Ni6 pairs at 2.46 Å, none of the Co1–Ni6 pairs at 2.47 Å and all of the Ni3–Ni3 pairs at 7.08 Å", "energy_meV_per_magnetic_atom": 3.2}, {"order": "spins opposed in all of the Ni4–Ni6 pairs at 2.46 Å, none of the Co1–Ni6 pairs at 2.47 Å and none of the Ni3–Ni3 pairs at 7.08 Å (0.4 to 0.8 μB on Ni)", "energy_meV_per_magnetic_atom": 37}]}, "ground_state": {"method": "r²SCAN", "program": "dft", "energy_above_hull_meV_per_atom": 30}, "notes_on_the_results": {"notes": ["By their coarse meshes of k-points, the list's energies can be several meV off.", "The polarisation is averaged over about 0.1 eV, and is negative since it favours the minority spin.", "The magnetic order is undecided, since the lowest states are too close to rank with confidence. One of them has a net moment of 17.6 μB per formula unit, and the values are for another.", "This is the lowest state found from 53 collinear starts. The list's distances and energies, per magnetic atom, are from rougher runs with fewer k-points, on the structure relaxed from parallel spins. With the two compared states relaxed and with the full k-points, the best other state lies 2.4 meV per magnetic atom higher. The list leaves out further states, from +37 up. The atoms that count as magnetic here are all of the Co and 93% of the Ni."]}}